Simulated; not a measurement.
{"formula": "SrNi2BiSb", "space_group": "P2_1/m", "property": "Mössbauer parameters", "of": {"nucleus": "121Sb"}, "method": {"name": "r²SCAN", "program": "dft", "known_error": "In our tests its isomer shifts missed 16 measured ones by 0.5 mm/s on average, and its quadrupole couplings missed 83 measured ones of various elements, three of them Sb's, by 10% in the median."}, "notes": ["The parameters are for atoms at rest. Velocities are for the γ ray of 37.13 keV. The coupling is eQVzz, for the ground level's tabulated quadrupole moment Q of −543 mb (Stone, IAEA, INDC(NDS)-0833, 2021).", "The isomer shift is against InSb, from the density at the nucleus by a straight line that is fitted to the measured shifts of 16 sites. In our tests that line put InSb itself at +0.47 mm/s, and not at zero. How well it ranks similar crystals hasn't been tested.", "Spin–orbit coupling is left out, which can move the gradients at and beside Bi and Sb. In our tests it moved some heavy elements' by next to nothing, and Bi's in Bi₂Se₃ by over half.", "Where the asymmetry is near 1, the signs and Vzz's axis say little."], "structure": {"cell": {"a": 4.597, "b": 4.568, "c": 10.307, "beta": 90.74}, "sites": [["Sr", "2e", 0.2476, 0.25, 0.2332], ["Ni", "2e", 0.2517, 0.25, 0.6355], ["Ni", "2e", 0.7776, 0.25, 0.0001], ["Bi", "2e", 0.7497, 0.25, 0.5005], ["Sb", "2e", 0.2644, 0.25, 0.8807]], "relaxed_in": "r²SCAN", "starting_structure": "a calculated one, made by putting other elements into a structure from the Materials Project or the Crystallography Open Database and relaxing it with the learned potential PET-OMat"}, "values": {"sites": {"Sb": {"isomer_shift_mm_per_s": 1.84, "quadrupole_coupling_mm_per_s": -1.09, "Vzz_1e21_V_per_m2": 2.49, "asymmetry": 0.9, "Vzz_axis": "at 45° to its shortest bond (to Ni)"}}}, "ground_state": {"method": "r²SCAN", "program": "dft", "energy_above_hull_meV_per_atom": 60, "magnetic_order": "none"}, "notes_on_the_results": {"notes": ["By Löwdin's projections, Sb's valence shell holds 1.53 s and 3.78 p electrons, of which the p orbital along the axis of Vzz holds 1.25 electrons, and the two across it 1.26 each on average. These counts move charge from anions to cations, so they compare only between sites with like neighbours, and to about 0.03 electron. In our tests an imbalance of under 0.2 electron followed the gradient poorly. In a few test crystals an s electron was worth about −19 mm/s of shift, and a p electron +1."]}, "run_times": {"this_property": ["r²SCAN single point with electric field gradients, 2 runs (10 atoms): 29 s (880 k-points) and 57 s (1,890 k-points) on 16 vCPUs (AMD EPYC).", "r²SCAN single point (10 atoms, 432 k-points): 22 s on 16 vCPUs (AMD EPYC).", "Together these used 29 vCPU-minutes."]}}